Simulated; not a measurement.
{"material": "amorphous Hf₀.₈Ga₀.₂O₁.₉ on GaN", "family": "amorphous insulators on GaN and silicon carbide", "design": {"channel": "GaN", "host": "Hf", "guest": "Ga", "share": 0.2, "nitrogen": 0}, "what": "one cell of amorphous Hf₀.₈Ga₀.₂O₁.₉", "formula": "Ga8Hf32O76", "method": "Quenched from the melt with the learned potential PET-MAD, which also gave the vibrations, and relaxed with its cell in r²SCAN (our DFT code). The gap with vibrations is from one snapshot, so its difference from the gap at rest is noisy. A gap is at Γ. It passes over one filled level for every 20 anions, and up to as many empty ones that are spread over fewer than ten atoms. The optical permittivity is from r²SCAN in VASP.", "check_against_measurements": {"summary": "Barriers for holes were compared with 18 photoemission values from three groups, mostly of simple oxides on GaN. A change of insulator within one group's values was 0.63 eV off, against 1.03 eV for predicting no change, but among the metal oxides alone it was hardly better than predicting no change. Barriers for electrons failed the same check (1.6 eV off, no better than no change), and oxynitrides, the interface's own dipole and the other properties are unchecked.", "properties": {"barrier for holes": {"bar": "missed, with an error in a change of 0.63 eV, where 0.5 was allowed and predicting no change gives 1.03", "least_change_taken_as_resolved": "0.65 eV"}}, "failed": {"barrier for electrons": "an error in a change of 1.63 eV, against a bar of 0.50 and 1.60 for predicting no change"}}, "known_limit": "Against 12 measured cases on GaN and SiC, ten of this method's conduction edges were within about 0.8 eV, as often high as low. MgO's was about 3 eV too low, and that of an oxide of Al and Ti 1.5 eV too high. So a change in the barrier for electrons between insulators was no better than predicting none.", "caveats": ["By our own rule, a cell is partly crystallised if its cations' strongest Bragg peak is over half a perfect crystal's. Glassy ones have 0.15 to 0.4 of it, and some lie between.", "The hybrid's gaps of these glasses can miss those of real films by about 2 eV either way. Silica's is 9.9 eV against a measured 8.9 (Afanas'ev and Stesmans, 2000), and MgO's barriers on GaN are 2.3 eV for holes and 0.1 for electrons, against a measured 1.2 and 2.8 (Supardan and colleagues, 2019)."], "quench_ps": 13.8, "partly_crystallised": false, "density_g_cm3": 8.603, "optical_permittivity_zz": 4.108, "gap_ev": {"r2scan": 4.324, "hse06": 5.399, "dielectric_dependent_pbe0": 6.086, "dielectric_dependent_pbe0_with_vibrations": 5.812}, "cations": {"Ga": {"anions_around": 4.5, "median_bond_angstrom": 1.904}, "Hf": {"anions_around": 6.562, "median_bond_angstrom": 2.117}}, "largest_force_left_ev_angstrom": 0.054, "structure_from_learned_potential": {"lattice_angstrom": [[11.327, 0.0, 0.0], [0.0, 11.327, 0.0], [0.0, 0.0, 11.327]], "sites_fractional": [["O", 0.2461, 0.0942, 0.1953], ["O", 0.2381, 0.0934, 0.7403], ["O", 0.3508, 0.6537, 0.6637], ["O", 0.7053, 0.6391, 0.5607], ["O", 0.8436, 0.3811, 0.0809], ["O", 0.5211, 0.2062, 0.5295], ["O", 0.0454, 0.9814, 0.751], ["Hf", 0.8397, 0.2676, 0.5766], ["O", 0.9009, 0.5191, 0.638], ["O", 0.1694, 0.4883, 0.6346], ["O", 0.629, 0.2581, 0.8909], ["O", 0.2189, 0.8941, 0.0582], ["O", 0.2633, 0.8343, 0.7805], ["O", 0.8277, 0.3885, 0.4399], ["Hf", 0.5595, 0.7068, 0.0711], ["O", 0.9219, 0.2586, 0.2645], ["Hf", 0.9311, 0.526, 0.4594], ["Hf", 0.5135, 0.6704, 0.5631], ["O", 0.8143, 0.9848, 0.172], ["O", 0.1472, 0.3002, 0.7881], ["O", 0.3925, 0.4361, 0.1016], ["Hf", 0.3788, 0.1183, 0.6027], ["Hf", 0.5453, 0.1728, 0.3489], ["Hf", 0.8962, 0.6993, 0.9353], ["Hf", 0.6119, 0.1719, 0.0653], ["O", 0.5514, 0.5231, 0.6784], ["Hf", 0.5282, 0.4116, 0.9517], ["O", 0.0787, 0.0626, 0.5227], ["O", 0.9113, 0.4939, 0.2711], ["Ga", 0.1107, 0.0157, 0.1415], ["Hf", 0.7678, 0.3641, 0.2468], ["Hf", 0.3938, 0.7113, 0.837], ["O", 0.488, 0.6337, 0.2042], ["O", 0.1688, 0.2796, 0.3395], ["O", 0.9011, 0.3223, 0.7865], ["O", 0.6868, 0.5266, 0.2488], ["Ga", 0.0423, 0.3666, 0.2639], ["O", 0.3742, 0.3968, 0.5917], ["O", 0.6555, 0.0172, 0.7341], ["O", 0.261, 0.5853, 0.8639], ["Hf", 0.0856, 0.1662, 0.6713], ["O", 0.6125, 0.3456, 0.372], ["Ga", 0.5737, 0.1143, 0.8241], ["O", 0.2377, 0.2119, 0.5433], ["O", 0.8158, 0.8812, 0.9097], ["Ga", 0.8638, 0.005, 0.0082], ["O", 0.5433, 0.7674, 0.7408], ["O", 0.4421, 0.2431, 0.9972], ["O", 0.0184, 0.3143, 0.5814], ["Hf", 0.5504, 0.3869, 0.5477], ["Hf", 0.498, 0.4734, 0.2759], ["Hf", 0.8189, 0.6409, 0.2175], ["Ga", 0.6778, 0.9134, 0.2345], ["O", 0.4774, 0.1118, 0.1748], ["O", 0.7998, 0.8542, 0.6152], ["O", 0.3665, 0.7456, 0.4704], ["O", 0.444, 0.1799, 0.7555], ["Hf", 0.2252, 0.3894, 0.4817], ["O", 0.2196, 0.2948, 0.0161], ["O", 0.3705, 0.3973, 0.8501], ["Hf", 0.1187, 0.7503, 0.1019], ["Hf", 0.0285, 0.4411, 0.7438], ["O", 0.248, 0.6291, 0.1063], ["O", 0.0448, 0.072, 0.2884], ["O", 0.3808, 0.0814, 0.4085], ["O", 0.5, 0.5939, 0.9389], ["Hf", 0.9491, 0.9536, 0.5997], ["Ga", 0.2079, 0.561, 0.2635], ["O", 0.0272, 0.0365, 0.0017], ["O", 0.5814, 0.8136, 0.4812], ["O", 0.9049, 0.9345, 0.4189], ["O", 0.0376, 0.8753, 0.1992], ["O", 0.3736, 0.9438, 0.5886], ["Hf", 0.1933, 0.1032, 0.3853], ["O", 0.9052, 0.1192, 0.6581], ["Ga", 0.7492, 0.7733, 0.4698], ["O", 0.6096, 0.3561, 0.1081], ["Hf", 0.0551, 0.8336, 0.3735], ["O", 0.0526, 0.7942, 0.9342], ["O", 0.5193, 0.5346, 0.4459], ["Hf", 0.7013, 0.8538, 0.7631], ["O", 0.7747, 0.6843, 0.8019], ["O", 0.2136, 0.9124, 0.408], ["O", 0.1277, 0.6958, 0.2905], ["O", 0.6955, 0.4631, 0.88], ["O", 0.0902, 0.4818, 0.4033], ["Hf", 0.404, 0.9576, 0.0791], ["O", 0.9015, 0.693, 0.4041], ["O", 0.136, 0.4492, 0.1614], ["Hf", 0.2549, 0.8114, 0.5937], ["O", 0.9814, 0.5532, 0.8702], ["Hf", 0.1617, 0.9469, 0.8805], ["O", 0.419, 0.2971, 0.2906], ["O", 0.3899, 0.8812, 0.2353], ["O", 0.5834, 0.878, 0.1133], ["O", 0.0755, 0.8123, 0.5627], ["O", 0.7875, 0.1537, 0.4551], ["Hf", 0.2487, 0.4762, 0.0109], ["Hf", 0.4334, 0.9009, 0.3983], ["Hf", 0.8001, 0.3217, 0.9285], ["Hf", 0.2983, 0.2194, 0.866], ["O", 0.5939, 0.9956, 0.3477], ["Ga", 0.3131, 0.4933, 0.7193], ["O", 0.7009, 0.3583, 0.6425], ["O", 0.3172, 0.4904, 0.3561], ["O", 0.7842, 0.146, 0.9913], ["O", 0.7315, 0.7768, 0.3006], ["O", 0.2927, 0.0623, 0.9549], ["O", 0.9574, 0.6663, 0.1019], ["Hf", 0.7287, 0.5366, 0.7128], ["Hf", 0.8678, 0.0934, 0.3121], ["O", 0.428, 0.8085, 0.9785], ["O", 0.6994, 0.1826, 0.2328], ["Hf", 0.3383, 0.2407, 0.1447], ["O", 0.7389, 0.6802, 0.0571], ["O", 0.5453, 0.0376, 0.9649]]}, "structure_after_r2scan": {"lattice_angstrom": [[11.18, 0.024, 0.179], [0.024, 11.56, -0.023], [0.179, -0.023, 11.183]], "sites_fractional": [["O", 0.2541, 0.0823, 0.1918], ["O", 0.2348, 0.0969, 0.7425], ["O", 0.3496, 0.6527, 0.6626], ["O", 0.7099, 0.6351, 0.555], ["O", 0.8465, 0.3745, 0.0792], ["O", 0.5207, 0.2071, 0.5326], ["O", 0.041, 0.9883, 0.7546], ["Hf", 0.8412, 0.2719, 0.5765], ["O", 0.8994, 0.5098, 0.638], ["O", 0.1694, 0.489, 0.6287], ["O", 0.6283, 0.2587, 0.8907], ["O", 0.2203, 0.8935, 0.0554], ["O", 0.2633, 0.8323, 0.7821], ["O", 0.8249, 0.3915, 0.4411], ["Hf", 0.5531, 0.7087, 0.0717], ["O", 0.9261, 0.2618, 0.2687], ["Hf", 0.9253, 0.5291, 0.4563], ["Hf", 0.5134, 0.6672, 0.5581], ["O", 0.8176, 0.9878, 0.1695], ["O", 0.1513, 0.3043, 0.7895], ["O", 0.3897, 0.4359, 0.1066], ["Hf", 0.3764, 0.1171, 0.6046], ["Hf", 0.5494, 0.1719, 0.3521], ["Hf", 0.8953, 0.7023, 0.9319], ["Hf", 0.6108, 0.1748, 0.0672], ["O", 0.5482, 0.5236, 0.6786], ["Hf", 0.5264, 0.4107, 0.9554], ["O", 0.0772, 0.0664, 0.5266], ["O", 0.9085, 0.4988, 0.2699], ["Ga", 0.1121, 0.0118, 0.1419], ["Hf", 0.7702, 0.3652, 0.2493], ["Hf", 0.3911, 0.7076, 0.8393], ["O", 0.4847, 0.6305, 0.2064], ["O", 0.1842, 0.2746, 0.3207], ["O", 0.9114, 0.3158, 0.786], ["O", 0.6848, 0.5241, 0.2479], ["Ga", 0.0488, 0.3651, 0.2635], ["O", 0.3721, 0.3936, 0.5923], ["O", 0.6503, 0.0113, 0.7338], ["O", 0.2556, 0.5793, 0.8599], ["Hf", 0.0801, 0.1703, 0.678], ["O", 0.6147, 0.3441, 0.3723], ["Ga", 0.5756, 0.1169, 0.8231], ["O", 0.2389, 0.2108, 0.5395], ["O", 0.814, 0.8817, 0.9076], ["Ga", 0.8633, 0.0055, 0.0034], ["O", 0.5411, 0.7618, 0.7392], ["O", 0.4386, 0.2443, 0.0049], ["O", 0.0234, 0.3106, 0.5786], ["Hf", 0.5515, 0.3852, 0.5478], ["Hf", 0.4993, 0.4702, 0.2727], ["Hf", 0.8147, 0.6396, 0.2135], ["Ga", 0.6817, 0.9119, 0.2301], ["O", 0.4785, 0.1145, 0.1809], ["O", 0.7994, 0.8523, 0.6174], ["O", 0.3677, 0.7485, 0.4694], ["O", 0.4437, 0.1798, 0.7576], ["Hf", 0.2264, 0.3837, 0.4774], ["O", 0.2156, 0.2941, 0.0264], ["O", 0.3705, 0.3963, 0.8551], ["Hf", 0.1188, 0.7519, 0.098], ["Hf", 0.0316, 0.4428, 0.7428], ["O", 0.249, 0.6307, 0.0971], ["O", 0.0464, 0.077, 0.2859], ["O", 0.384, 0.079, 0.4099], ["O", 0.4955, 0.5926, 0.9417], ["Hf", 0.9448, 0.9604, 0.6037], ["Ga", 0.215, 0.567, 0.2579], ["O", 0.0289, 0.0343, 0.0022], ["O", 0.5841, 0.8113, 0.481], ["O", 0.9043, 0.9406, 0.4202], ["O", 0.0383, 0.8747, 0.2023], ["O", 0.3689, 0.9448, 0.589], ["Hf", 0.1942, 0.0966, 0.387], ["O", 0.8977, 0.1228, 0.6596], ["Ga", 0.7529, 0.7747, 0.4702], ["O", 0.6064, 0.356, 0.1126], ["Hf", 0.0522, 0.8302, 0.376], ["O", 0.0528, 0.7958, 0.9312], ["O", 0.5181, 0.5306, 0.4458], ["Hf", 0.6955, 0.8516, 0.7659], ["O", 0.7716, 0.685, 0.8006], ["O", 0.2117, 0.9151, 0.405], ["O", 0.1302, 0.6961, 0.291], ["O", 0.6969, 0.4604, 0.881], ["O", 0.0844, 0.4686, 0.4039], ["Hf", 0.4053, 0.9619, 0.079], ["O", 0.9056, 0.6978, 0.4063], ["O", 0.1337, 0.4586, 0.1615], ["Hf", 0.2537, 0.8115, 0.5969], ["O", 0.9774, 0.5555, 0.8669], ["Hf", 0.1627, 0.9514, 0.8782], ["O", 0.4207, 0.2971, 0.3008], ["O", 0.3967, 0.8797, 0.2348], ["O", 0.5895, 0.8769, 0.1074], ["O", 0.0734, 0.8191, 0.5668], ["O", 0.7847, 0.1604, 0.4554], ["Hf", 0.2483, 0.4724, 0.0105], ["Hf", 0.4371, 0.9016, 0.3989], ["Hf", 0.8018, 0.3193, 0.9262], ["Hf", 0.2974, 0.2202, 0.8729], ["O", 0.6002, 0.996, 0.3478], ["Ga", 0.3129, 0.4934, 0.7173], ["O", 0.6991, 0.3588, 0.6474], ["O", 0.3148, 0.4909, 0.3538], ["O", 0.7855, 0.1453, 0.9844], ["O", 0.7356, 0.7775, 0.2969], ["O", 0.2938, 0.0616, 0.9525], ["O", 0.9566, 0.6701, 0.0993], ["Hf", 0.7255, 0.5386, 0.7144], ["Hf", 0.8671, 0.0966, 0.3111], ["O", 0.4294, 0.8103, 0.9761], ["O", 0.7043, 0.1847, 0.2308], ["Hf", 0.3308, 0.2412, 0.1601], ["O", 0.7348, 0.6767, 0.0539], ["O", 0.5458, 0.0422, 0.9668]]}, "run_times": ["r²SCAN and HSE06 on the channel's crystal in our DFT code (4 atoms): 11 s on 16 vCPUs (Intel Xeon).", "melt, quench and vibrations of the glass with PET-MAD, 6 runs (116 atoms): 2,748 to 3,529 s each on 4 vCPUs (AMD EPYC).", "r²SCAN relaxation of the glass in our DFT code, 6 runs (116 atoms): 183 to 1,103 s each on 16 vCPUs (AMD EPYC).", "levels of the glass in our DFT code, once with HSE06 and twice with dielectric-dependent PBE0, 6 runs (116 atoms): 951 to 1,694 s each on 16 vCPUs (AMD EPYC).", "melt and quench of the insulator on the channel with PET-MAD, 10 runs (293 atoms): 785 to 4,242 s each on 16 vCPUs (AMD EPYC, Intel Xeon).", "r²SCAN relaxation of the stack in our DFT code, 10 runs (383 atoms): 478 to 972 s each on 16 vCPUs (AMD EPYC)."]}